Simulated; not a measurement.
{"formula": "Pd3CuGa", "space_group": "Cmcm", "property": "plasma frequency and Fermi velocity", "method": {"name": "r²SCAN", "program": "The DFT code and BoltzTraP2 26.3.1", "known_error": "In our tests on 28 metals, its plasma frequencies missed the measured ones by 13% in the median and were mostly too high, most of all in the magnets Fe and FeSn, at 1.7 and 2.6 times the measured."}, "notes": ["BoltzTraP2 interpolated the bands from 654 irreducible k-points. The sums over the Fermi surface are at 300 K, without spin–orbit coupling. The plasma frequency is Drude's, unscreened. All electrons are taken to have one mean free path λ, which isn't calculated. Correlations that make electrons heavier are left out."], "structure": {"cell": {"a": 4.126, "b": 16.369, "c": 4.126}, "sites": [["Pd", "4c", 0, 0.0592, 0.25], ["Pd", "4c", 0, 0.2499, 0.25], ["Pd", "4c", 0, 0.4413, 0.25], ["Cu", "4c", 0, 0.6517, 0.25], ["Ga", "4c", 0, 0.8494, 0.25]], "relaxed_in": "r²SCAN", "starting_structure": "a calculated one from the Alexandria database"}, "values": {"plasma_frequency_eV": 5.49, "rms_fermi_velocity_1e5_m_per_s": 7.77, "resistivity_times_mean_free_path_1e-16_ohm_m2": 13.6, "lowest_plasma_frequency_eV": 5.16, "highest_plasma_frequency_eV": 5.86, "resistivity_times_mean_free_path_along_best_axis_1e-16_ohm_m2": 12.4, "resistivity_times_mean_free_path_along_worst_axis_1e-16_ohm_m2": 14.9}, "ground_state": {"method": "r²SCAN", "program": "dft", "energy_above_hull_meV_per_atom": 6, "magnetic_order": "none"}, "notes_on_the_results": {"notes": ["The plasma frequency is 5.86 eV along a, 5.44 along b and 5.16 along c, with a root mean square of 5.49. On their own k-mesh, these sums have 0.27 states per eV and atom at the Fermi level.", "The resistivity times λ is 12.4 × 10⁻¹⁶ Ω m² along a, 13.8 along b and 14.9 along c, with a harmonic mean of 13.6."]}, "run_times": {"this_property": ["r²SCAN single point with band energies, 5 runs (10 atoms, 320 k-points): from 12 s (bands at 265 k-points) to 19 s (bands at 320 k-points) on 16 vCPUs (AMD EPYC), summing to 81 s.", "BoltzTraP2, band interpolation and Boltzmann transport, 3 runs (10 atoms): from 8 s (6 bands, 112 irreducible k-points) to 12 s (7 bands, 654 irreducible k-points) on 4 vCPUs (AMD EPYC), summing to 31 s.", "Together these used 24 vCPU-minutes."]}}